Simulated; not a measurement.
{"formula": "CsSnSbSe3", "space_group": "P2_1/m", "property": "Mössbauer parameters", "of": {"nucleus": "119Sn"}, "method": {"name": "r²SCAN+rVV10", "program": "dft", "known_error": "In our tests its isomer shifts missed 27 measured ones by 0.12 mm/s on average, and its splittings were typically a quarter off, and too large for tin(II)."}, "notes": ["The parameters are for atoms at rest. Velocities are for the γ ray of 23.87 keV. The splitting has the sign of eQVzz, for the excited level's tabulated quadrupole moment Q of −132 mb (Stone, IAEA, INDC(NDS)-0833, 2021).", "The isomer shift is against CaSnO₃ or SnO₂, from the density at the nucleus by a straight line that is fitted to the measured shifts of 27 sites. How well it ranks similar crystals hasn't been tested.", "Spin–orbit coupling is left out, which can move the gradients at and beside Sn and Sb. In our tests it moved some heavy elements' by next to nothing, and Bi's in Bi₂Se₃ by over half.", "The remaining notes are on the crystal's structure and ground state.", "Without spin–orbit coupling, a narrow gap in r²SCAN+rVV10 of a compound of Sb, Te, Hg or Tl can be too wide as well as too narrow."], "structure": {"cell": {"a": 9.107, "b": 4.143, "c": 11.613, "beta": 112.19}, "sites": [["Cs", "2e", 0.2218, 0.25, 0.2625], ["Sn", "2e", 0.1413, 0.25, 0.5541], ["Sb", "2e", 0.6266, 0.25, 0.1499], ["Se", "2e", 0.1353, 0.25, 0.7824], ["Se", "2e", 0.6143, 0.25, 0.9143], ["Se", "2e", 0.6505, 0.25, 0.4225]], "relaxed_in": "r²SCAN+rVV10", "starting_structure": "a calculated one from the Alexandria database"}, "values": {"sites": {"Sn": {"isomer_shift_mm_per_s": 2.8, "quadrupole_splitting_mm_per_s": 0.91, "Vzz_1e21_V_per_m2": -10.9, "asymmetry": 0.07, "Vzz_axis": "at 52° to its shortest bond (to Se)"}}}, "ground_state": {"method": "r²SCAN+rVV10", "program": "dft", "energy_above_hull_meV_per_atom": 42, "magnetic_order": "none"}, "notes_on_the_results": {"notes": ["By Löwdin's projections, Sn's valence shell holds 1.61 s and 2.06 p electrons, of which the p orbital along the axis of Vzz holds 0.77 electrons, and the two across it 0.64 each on average. These counts move charge from anions to cations, so they compare only between sites with like neighbours, and to about 0.03 electron. In our tests an imbalance of under 0.2 electron followed the gradient poorly. In a few test crystals an s electron was worth about +3.6 mm/s of shift, and a p electron −0.4."]}, "run_times": {"this_property": ["r²SCAN+rVV10 single point with electric field gradients (12 atoms, 120 k-points): 18 s on 16 vCPUs (Intel Xeon).", "r²SCAN+rVV10 single point (12 atoms, 120 k-points): 28 s on 16 vCPUs (Intel Xeon).", "Together these used 12 vCPU-minutes."]}}